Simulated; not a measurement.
{"formula": "Cs2MgSn3Se8", "space_group": "P2_12_12_1", "property": "relaxed structure and ground state", "method": {"name": "MS2", "program": "VASP 6.6.1", "in_general": "The crystal is relaxed with density functional theory in VASP, a plane-wave PAW code, using MS2, a meta-GGA functional, with spin. DFT starts from a learned potential's guess (PET-MAD or PET-OMat) where that lies near the starting structure, and from the starting structure too where the guess goes far. A few collinear magnetic orders are tried wherever a moment survives, and the relaxation keeps the starting symmetry unless such an order lowers it. All this is at 0 K, for perfectly ordered crystals, without zero-point energy, spin–orbit coupling, a Hubbard U or long-range dispersion forces. VASP gives the energies, forces and stresses, and our own optimiser moves the atoms and the cell, with the stress corrected for the finite cutoff. In our tests, runs on one structure settled in states up to 0.17 eV per atom apart, and volumes were up to 8% too small."}, "values": {"volume_Å3_per_atom": 35.34, "density_g_per_cm3": 4.29, "formation_energy_eV_per_atom": -0.805, "band_gap_eV": 1.72, "least_direct_gap_eV": 1.72, "magnetic_order": "none"}, "structure": {"cell": {"a": 8.019, "b": 13.244, "c": 18.636}, "sites": [["Cs", "4a", 0.2385, 0.1953, 0.1553], ["Cs", "4a", 0.2492, 0.8674, 0.0546], ["Mg", "4a", 0.0219, 0.9982, 0.348], ["Sn", "4a", 0.0059, 0.4827, 0.6506], ["Sn", "4a", 0.2294, 0.4353, 0.9844], ["Sn", "4a", 0.2358, 0.4495, 0.318], ["Se", "4a", 0.0076, 0.1111, 0.9553], ["Se", "4a", 0.0097, 0.1065, 0.741], ["Se", "4a", 0.0294, 0.8855, 0.2351], ["Se", "4a", 0.0365, 0.8797, 0.458], ["Se", "4a", 0.2297, 0.6183, 0.1547], ["Se", "4a", 0.2384, 0.6233, 0.9478], ["Se", "4a", 0.2442, 0.8684, 0.8516], ["Se", "4a", 0.2486, 0.6372, 0.3556]], "relaxed_in": "MS2", "starting_structure": "a measured one from the Crystallography Open Database", "before_relaxation": {"space_group": "P2_12_12_1", "cell": {"a": 7.905, "b": 12.766, "c": 18.474}, "sites": [["Cs", "4a", 0.2457, 0.1827, 0.1551], ["Cs", "4a", 0.2492, 0.8699, 0.0535], ["Mg", "4a", 0.0204, 0.9972, 0.3473], ["Sn", "4a", 0.0065, 0.482, 0.6519], ["Sn", "4a", 0.2327, 0.4298, 0.9848], ["Sn", "4a", 0.2371, 0.4483, 0.3198], ["Se", "4a", 0.0085, 0.1151, 0.9523], ["Se", "4a", 0.0126, 0.1069, 0.7389], ["Se", "4a", 0.027, 0.8819, 0.2333], ["Se", "4a", 0.0344, 0.8746, 0.458], ["Se", "4a", 0.2313, 0.6232, 0.1569], ["Se", "4a", 0.2395, 0.6228, 0.9497], ["Se", "4a", 0.2435, 0.8651, 0.8513], ["Se", "4a", 0.2442, 0.6418, 0.3559]]}}, "measured": ["Measured at an unlisted temperature: a = 7.905 Å, b = 12.766 Å and c = 18.474 Å (Morris et al., Chemistry of Materials, 2013; COD 4001811). The relaxed volume is 6.2% larger. In the measured cell, the relaxed fractional coordinates put every atom within 0.18 Å of its measured place. One Cs atom's nearest Cs in the measured crystal lies at 4.41 Å, and in the relaxed one those two lie 4.73 Å apart. Either the calculation or the measurement may be at fault, since published coordinates are often much less sure than the cell."], "notes_on_the_results": {"notes": ["Relaxed Cs₂MgSn₃Se₈: space group P2_12_12_1, 56 atoms in the primitive cell, 35.34 Å³ per atom, 4.29 g/cm³", "Neighbours: Cs1 has 9 Se at 3.76 to 4.31 Å [2 more Se at 4.68 to 4.75 Å]. Cs2 has 9 Se at 3.78 to 4.19 Å. Mg has 4 Se (1 at 2.57 and 3 at 2.58 Å) [MgSe₄ tetrahedron, angles 98 to 115°]. Sn1, Sn2 and Sn3 have 4 Se at 2.49 to 2.61 Å [SnSe₄, with angles of 96 to 119°]. Se1 and Se6 have 2 Sn at 2.57 to 2.61 Å (84 to 98° apart) and 3 Cs at 3.80 to 4.31 Å. Se2 and Se8 have 2 Sn at 2.56 to 2.61 Å (84 to 96° apart) and 2 Cs at 3.92 to 4.19 Å. Se3 and Se7 have 1 Sn at 2.49 to 2.51 Å, 1 Mg at 2.58 Å and 2 Cs at 3.76 to 3.89 Å. Se4 has 1 Sn at 2.50 Å, 1 Mg at 2.58 Å and 3 Cs (1 at 3.91, 1 at 4.17 and 1 at 4.22 Å). Se5 has 1 Sn at 2.51 Å, 1 Mg at 2.57 Å and 1 Cs at 3.79 Å. The shortest Sn–Sn distance is 3.47 Å and Mg–Sn 3.78 Å.", "Formation energy: −0.805 eV per atom, from bcc Cs (space group Im-3m), hcp Mg (space group P6_3/mmc), white Sn (space group I4_1/amd; MS2 puts this form 101 meV per atom lower than grey Sn) and trigonal Se (space group P3_121).", "Magnetism: no moments survive from a start with parallel spins.", "Band gap (MS2): 1.72 eV, direct, at Γ. The valence bands are as high at a point near k = (0, 0.33, 0), to within 0.01 eV. Here k is in the reciprocal axes of the conventional cell."]}, "run_times": {"this_calculation": ["The learned potential PET-MAD, first guess at the structure, which DFT may not use (56 atoms): 27 s on 4 vCPUs (AMD EPYC).", "VASP, MS2 single point (56 atoms, 4 k-points, spin-polarised, light settings): 30 min on 16 vCPUs (AMD EPYC).", "The learned potential PET-OMat, finite-difference Hessian to precondition DFT's relaxation, 3 runs (56 atoms): 15 to 22 s each on 4 vCPUs, summing to 59 s.", "VASP, MS2 relaxation, 2 runs (56 atoms, 4 k-points): 51 min (3 steps) and 80 min (5 steps) on 16 vCPUs.", "VASP, MS2 relaxation (56 atoms, 12 k-points, 3 steps): 88 min on 32 vCPUs (Intel Xeon).", "VASP, MS2 single point with band energies (56 atoms, 6 k-points, bands at 39 k-points): 2.5 h on 16 vCPUs (AMD EPYC).", "Together these used 131 vCPU-hours."]}}